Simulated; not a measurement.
{"formula": "YRh5SnP2", "space_group": "P4/mmm", "property": "plasma frequency and Fermi velocity", "method": {"name": "r²SCAN", "program": "The DFT code and BoltzTraP2 26.3.1", "known_error": "In our tests on 28 metals, its plasma frequencies missed the measured ones by 13% in the median and were mostly too high, most of all in the magnets Fe and FeSn, at 1.7 and 2.6 times the measured."}, "notes": ["BoltzTraP2 interpolated the bands from 147 irreducible k-points. The sums over the Fermi surface are at 300 K, without spin–orbit coupling. The plasma frequency is Drude's, unscreened. All electrons are taken to have one mean free path λ, which isn't calculated. Correlations that make electrons heavier are left out."], "structure": {"cell": {"a": 4.017, "c": 8.589}, "sites": [["Y", "1a", 0, 0, 0], ["Rh", "1d", 0.5, 0.5, 0.5], ["Rh", "4i", 0, 0.5, 0.2655], ["Sn", "1b", 0, 0, 0.5], ["P", "2h", 0.5, 0.5, 0.1378]], "relaxed_in": "r²SCAN", "starting_structure": "a calculated one from the Alexandria database"}, "values": {"plasma_frequency_eV": 1.99, "rms_fermi_velocity_1e5_m_per_s": 2.95, "resistivity_times_mean_free_path_1e-16_ohm_m2": 41.1, "lowest_plasma_frequency_eV": 1.11, "highest_plasma_frequency_eV": 2.31, "resistivity_times_mean_free_path_along_best_axis_1e-16_ohm_m2": 31.2, "resistivity_times_mean_free_path_along_worst_axis_1e-16_ohm_m2": 114}, "ground_state": {"method": "r²SCAN", "program": "dft", "energy_above_hull_meV_per_atom": 0, "magnetic_order": "none"}, "notes_on_the_results": {"notes": ["The plasma frequency is 2.31 eV in the ab plane and 1.11 along c, with a root mean square of 1.99. On their own k-mesh, these sums have 0.27 states per eV and atom at the Fermi level.", "The resistivity times λ is 31.2 × 10⁻¹⁶ Ω m² in the ab plane and 114 along c, with a harmonic mean of 41.1."]}, "run_times": {"this_property": ["r²SCAN single point with band energies, 2 runs (9 atoms, 294 k-points): 16 s (bands at 65 k-points) and 17 s (bands at 147 k-points) on 4 vCPUs (AMD EPYC).", "r²SCAN single point with band energies (9 atoms, 294 k-points, bands at 320 k-points): 12 s on 16 vCPUs (AMD EPYC).", "BoltzTraP2, band interpolation and Boltzmann transport, 2 runs (9 atoms, 5 bands): 4 s (65 irreducible k-points) and 4 s (147 irreducible k-points) on 4 vCPUs (AMD EPYC).", "Together these used 5.9 vCPU-minutes."]}}